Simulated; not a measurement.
{"formula": "LaNi4Cu", "space_group": "P-6m2", "property": "orbital make-up of the electronic states", "method": {"name": "r²SCAN, with Löwdin's projections of the states", "program": "our DFT code", "known_error": "In our tests on 61 crystals, our DFT code and VASP agreed within 0.05 eV on a centre and 1 point on a share nine times in ten, but another choice of orbitals often changes a share by 10 to 60% of itself, and typically moves a centre by 0.1 eV, or by 0.3 for an early metal's d and 0.7 for a metal's p."}, "notes": ["Our DFT code projects the states on free atoms' orbitals, made orthogonal by Löwdin's method, and our own script averages over energy, so counts and shares are approximate.", "A shell's centre is the mean energy of the middle 80% of its filled states, over all its element's atoms, and its marks are the means around their 10% and 90% points. Its count includes its share of the bonds, so a formally empty shell has one too.", "Energies are from the Fermi level, and states are counted down to −12 eV, or −17 for La 5d. A shell may have gaps between its marks, so its centre is a mean and needn't be a level. Weight in a distant band can pull a mark far out, and the centre too.", "Densities of states are of both spins, and are converged to about 5%, except beside narrow peaks and in dips. Those at the Fermi level are averaged over about 0.1 eV, so beside a steep edge they take in its tail.", "The rest of the states lies in shells that aren't named, such as most elements' outer s, or in no orbital, as between the atoms. Most metals' empty p shells aren't projected on, so their neighbours' counts and shares take in part of that weight.", "The d shell of La is wide enough to take in part of the neighbours' states, so its weight in the filled states and at the Fermi level can be too high.", "The f shell of La is empty in the free atom, so its count is mixed in from other states, and its weight in the filled states and at the Fermi level depends much on the projection."], "caution": "The crystal's structure or ground state is in some doubt; see the notes after the results.", "structure": {"cell": {"a": 5.003, "c": 3.935}, "sites": [["La", "1a", 0, 0, 0], ["Ni", "1c", "1/3", "2/3", 0], ["Ni", "3k", 0.4993, 0.5007, 0.5], ["Cu", "1e", "2/3", "1/3", 0]], "relaxed_in": "r²SCAN", "starting_structure": "a calculated one from the Materials Project"}, "values": {"filled_shells": {"La 5d": {"electrons_per_atom": 2.5, "centre_eV": -2.98, "lower_mark_eV": -5.3, "upper_mark_eV": -1.0}, "La 4f": {"electrons_per_atom": 0.3, "centre_eV": -1.95, "lower_mark_eV": -3.8, "upper_mark_eV": -0.5}, "Ni 3d": {"electrons_per_atom": 8.9, "centre_eV": -1.81, "lower_mark_eV": -3.4, "upper_mark_eV": -0.6}, "Cu 3d": {"electrons_per_atom": 9.7, "centre_eV": -3.33, "lower_mark_eV": -4.2, "upper_mark_eV": -1.7}}, "states_at_the_fermi_level_per_eV_per_atom": 0.74, "mean_states_per_eV_per_atom_in_ranges_from_the_fermi_level": {"−1.5 to 0 eV": 1.88, "−0.3 to 0 eV": 0.66, "0 to 0.3 eV": 0.79, "0 to 1.5 eV": 0.58}, "shares_at_the_fermi_level_percent": {"Ni 3d": 77, "La 5d": 6, "Cu 3d": 3, "La 4f": 1, "the rest": 14}, "states_at_the_fermi_level_per_eV_per_atom_of_its_element": {"La 5d": 0.27, "La 4f": 0.042, "Ni 3d": 0.85, "Cu 3d": 0.11}}, "ground_state": {"method": "r²SCAN", "program": "our DFT code", "energy_above_hull_meV_per_atom": 2, "magnetic_order": "ferromagnetic"}, "notes_on_the_results": {"notes": ["Within 1.5 eV of the Fermi level the density of states, per eV and atom and averaged over about 0.1 eV, is highest (3.00) at −1.15 eV. Within 1.5 eV of the Fermi level it is lowest (0.35) at +0.70 eV.", "The remaining notes are on the crystal's structure and ground state.", "DFT often gives a metal weak moments that the real one lacks, so this one's may not be real."]}, "run_times": {"this_property": ["Our DFT code, r²SCAN single point with density of states (6 atoms, 576 k-points, 3,825-point k-mesh for the density of states, spin-polarised): 35 s on 16 vCPUs (AMD EPYC)."]}}